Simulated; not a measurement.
{"formula": "Fe3Co5", "space_group": "Fmmm", "property": "magnetic ground state among collinear orders", "method": {"name": "r²SCAN", "program": "dft", "known_error": "On metals of V to Ni other than oxides and halides in our tests, it told rightly whether a magnet has a net moment or is an antiferromagnet in 82 of 96, made strong magnets' net moments 14% too large on average, and gave moments to 13 of 22 that have no magnetic order. Its competing phases and elements may have used any of our builds. Put on one zero, their energies agreed within 0.13 meV per atom in nine of ten, but about one magnetic run in fifty ended in another state."}, "notes": ["The moments are spins alone, and a site's is that within a sphere whose radius is about 0.4 of its atom's shortest bond.", "A label such as Fe1 counts that element's sites, in the structure's order.", "Moments that are too large can reverse the polarisation's sign, as they do in iron.", "r²SCAN puts the magnetic metals Cr, Fe and Co too low in energy beside many of their compounds, so one that has been made can seem unstable, most of all where that element is among its competing phases.", "In our tests r²SCAN made most magnetic metals' net moments too large, a few by over half. A weak moment can be several times too large, and even a large one may not be real."], "caution": "Some of these results are doubtful; see the notes after them.", "values": {"magnetic_order": "ferromagnetic", "kind_of_order_is_decided_in_this_method": true, "net_moment_μB_per_formula_unit": 18.12, "magnetisation_T": 2.34, "site_moments_μB": {"Fe1": 2.89, "Fe2": 2.96, "Co1": 2.03, "Co2": 2.04, "Co3": 2.07}, "spin_polarisation_at_fermi_level_percent": -54, "list_of_orders": [{"order": "parallel spins", "energy_meV_per_magnetic_atom": 0}, {"order": "parallel spins on Fe1, Fe2, Co2 and Co3 with Co1 opposed", "energy_meV_per_magnetic_atom": 176}, {"order": "spins opposed in all of the Co3–Fe1 pairs at 2.45 Å, none of the Co1–Co3 pairs at 2.45 Å, all of the Fe1–Fe2 pairs at 2.45 Å and none of the Co2–Co3 pairs at 2.45 Å (1.2 to 2.9 μB on Fe)", "energy_meV_per_magnetic_atom": 220}, {"order": "Co opposed to Fe (spins opposed in all of the Co3–Fe1 pairs at 2.45 Å, none of the Co1–Co3 pairs at 2.45 Å, none of the Fe1–Fe2 pairs at 2.45 Å and none of the Co2–Co3 pairs at 2.45 Å)", "energy_meV_per_magnetic_atom": 475}]}, "structure": {"cell": {"a": 5.651, "b": 7.989, "c": 8.003}, "sites": [["Fe", "4a", 0, 0, 0], ["Fe", "8d", 0.25, 0, 0.25], ["Co", "4b", 0, 0, 0.5], ["Co", "8c", 0, 0.25, 0.25], ["Co", "8e", 0.25, 0.25, 0]], "relaxed_in": "r²SCAN", "starting_structure": "a calculated one from the Alexandria database"}, "ground_state": {"method": "r²SCAN", "program": "dft", "energy_above_hull_meV_per_atom": 53}, "notes_on_the_results": {"notes": ["By their coarse meshes of k-points, the list's energies can be several meV off.", "The polarisation is averaged over about 0.1 eV, and is negative since it favours the minority spin.", "Another structure of this formula, one from Alexandria in space group Cmmm, lies 39 meV per atom below the crystal.", "This is the lowest state found from 40 collinear starts. The list's distances and energies, per Fe or Co atom, are from rougher runs with fewer k-points, on the structure relaxed from parallel spins. With the two compared states relaxed and with the full k-points, the best other state (spins opposed in none of the Co3–Fe1 pairs at 2.45 Å, none of Co1–Co3 at 2.45 Å, half of Fe1–Fe2 at 2.45 Å and half of Co2–Co3 at 2.45 Å) lies 213 meV per Fe or Co atom higher. The list leaves out further states, from +233 up."]}}